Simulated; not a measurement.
{"formula": "CrNi3Rh12", "space_group": "P4/mmm", "property": "magnetocrystalline anisotropy and orbital moments", "method": {"name": "r²SCAN with spin–orbit coupling, in the projected form, by second variation, summed by tetrahedra", "program": "dft", "known_error": "On 20 ferromagnetic metals in our tests, given their measured structures and orders, it had the measured easy direction for 16 and the anisotropy constant within a factor of two for 10, but another order can reverse its sign. r²SCAN has no unique form for spins that can tilt. On 60 random magnets with small cells, in the DFT code but with smearing, older PAW data and coarser k-meshes, the spin–orbit part in its multicollinear form, which we trust less, differed from the projected form's by a median of 21%, and had the other sign for 6. In the projected form, second variation came within 10% of self-consistent runs for 56 of the 58 of those that had both."}, "notes": ["The anisotropy is for 0 K, and includes the dipolar energy. We haven't tested the orbital moments against measurements.", "The remaining notes are on the crystal's structure and ground state.", "r²SCAN puts the magnetic metals Cr, Fe and Co too low in energy beside many of their compounds, so one that has been made can seem unstable, most of all where that element is among its competing phases.", "r²SCAN can give a metal moments that are too large, or that the real one lacks, and can choose the wrong order."], "structure": {"cell": {"a": 3.756, "c": 15.012}, "sites": [["Cr", "1a", 0, 0, 0], ["Ni", "1b", 0, 0, 0.5], ["Ni", "2g", 0, 0, 0.2522], ["Rh", "1c", 0.5, 0.5, 0], ["Rh", "1d", 0.5, 0.5, 0.5], ["Rh", "2h", 0.5, 0.5, 0.2504], ["Rh", "4i", 0, 0.5, 0.1261], ["Rh", "4i", 0, 0.5, 0.3756]], "relaxed_in": "r²SCAN", "starting_structure": "a calculated one from the Alexandria database"}, "values": {"anisotropy_constant_MJ_per_m3": -0.2, "anisotropy_energy_meV_per_magnetic_atom": -0.068, "easy_plane_at_right_angles_to": "c", "direction_is_clear_of_the_k_point_error": true, "field_that_turns_it_out_of_the_plane_T": 1.6, "spin_magnetisation_T": 0.32, "orbital_moments_μB": {"spins along c": {"Cr": 0.013, "Ni1": 0.056, "Ni2": 0.056, "Rh1": 0.039, "Rh2": 0.044, "Rh3": 0.044, "Rh4": 0.038, "Rh5": 0.045}, "spins along [110]": {"Cr": 0.012, "Ni1": 0.054, "Ni2": 0.055, "Rh1": 0.033, "Rh2": 0.045, "Rh3": 0.041, "Rh4": 0.038, "Rh5": 0.046}}}, "ground_state": {"method": "r²SCAN", "program": "dft", "energy_above_hull_meV_per_atom": 13, "magnetic_order": "ferrimagnetic"}, "notes_on_the_results": {"notes": ["In the calculated order, spins are parallel out to 3.76 Å, and opposed in all of the Cr–Ni2 pairs at 3.79 Å and in none of the Ni1–Ni2 pairs at 5.29 Å. An element's sites are numbered as they come in the structure. The real crystal's pattern can be another.", "Spin–orbit coupling is added to the collinear state by second variation. In r²SCAN the spin moments within atomic spheres are Cr −2.64, Ni1 1.02, Ni2 0.99, Rh1 0.29, Rh2 0.60, Rh3 0.55, Rh4 0.40, Rh5 0.60 μB. The magnetic atoms are taken to be those of Cr, Ni1 and Ni2.", "The spins lie in the plane at right angles to c. Along c they cost 0.068 meV per magnetic atom more, so K = −0.205 MJ/m³, to within about 0.069 from the k-points and how they are summed.", "In meV per magnetic atom, the energy along [110] less that along c is made of −0.0182 from spin–orbit coupling in second variation with smearing, −0.0252 from removing the smearing and −0.0242 from the dipolar fields between the atoms (without a sample's shape). Half the change in each element's spin–orbit energy is Cr −0.0202, Ni +0.0335, Rh −0.0262. That splits what two elements cause together equally between them, and would add up to the first part if second order were exact. The shares leave out what removing the smearing adds, so they are at best a rough guide to which element causes the anisotropy.", "Orbital moments are means over a site's atoms, projected on orthogonalised (Löwdin) atomic orbitals, in second variation, and positive where parallel to the atom's spin.", "As a magnet it has no easy axis, and so no magnetic hardness.", "The dipolar part is summed over the spin density of the run without spin–orbit coupling. It leaves out each atom's field on itself, taking an atom to be all the points that lie nearest to it.", "In its projected form, r²SCAN sees the spin density only along the direction that is being tested, so a tilt of the spins away from that direction has no exchange field.", "The finest k-mesh has 5,400 points. The directions' energies are summed on it by tetrahedra, which have no smearing but converge more slowly with the k-mesh. The density, the spin and orbital moments and the elements' shares have a Gaussian smearing of 0.1 eV. The PAW data and the cutoff, of 528 eV, are the defaults of the DFT code."]}, "run_times": {"this_property": ["r²SCAN single point (16 atoms, 200 k-points, spin-polarised): 49 s on 8 vCPUs (Intel Xeon).", "NumPy and SciPy, dipolar sum over the spin density: 11 s on 8 vCPUs (Intel Xeon).", "r²SCAN single point with force-theorem magnetic anisotropy, continued from the converged state, 2 runs (16 atoms, 200 k-points, spin-polarised): 7.5 min (1,600-point k-mesh for the non-self-consistent bands) and 17 min (5,400-point k-mesh for the non-self-consistent bands) on 8 vCPUs (Intel Xeon).", "Together these used 3.3 vCPU-hours."]}}